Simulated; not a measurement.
{"material": "amorphous SiO₂/largely crystalline HfO₂ with an oxide layer of 75% Ta and 25% Sn", "family": "dipole layers between amorphous silica and largely crystalline hafnia", "design": {"dopant": "Ta", "codopant": "Sn", "share": 25}, "added_cations_1e14_per_cm2": {"Sn": 1.81, "Ta": 5.44}, "method": "Learned potentials made this structure. NEP89 quenched the two films, and PET-MAD relaxed them, and then, with every mass set to 25 u, melted the middle of the stack at 5000 K, held it at 3200 K for 4.5 ps, cooled it to 1400 K in 9 ps and then to 100 K, and relaxed it. r²SCAN at 500 eV (PAW, Γ point, dipole correction) then relaxed it for up to 12 steps, towards 0.12 eV/Å. Atoms tagged 0 stayed where the potentials put them, and those tagged 2 moved as one body. The undoped stacks' and crystalline oxides' values were calculated beforehand in the DFT code, with the same PAW files. A threshold shift is the vacuum step of a blank, which is the same stack with a layer of HfO₂, less this stack's.", "check_against_measurements": "This method missed its check: for six elements, differences between mean shifts were 0.32 V off, where 0.25 was allowed and predicting no change gives 0.44. That supports a large change's direction, and not its size. The other quantities are unchecked. No measured shift was compared for Sn.", "limits": "There is no silicon channel, gate metal or fixed charge, and the layer was put at the interface by hand. The potentials have no explicit long-range electrostatics. PET-MAD's energies favour large dipoles more than r²SCAN's do, so it probably exaggerates differences between layers. The slab's free faces can set its gap. The melt's height is fixed by an assumed volume for each oxide, which the added thickness mostly repeats.", "note": "This is one small glass. Its step scatters from glass to glass by 0.6 to 1.2 V, depending on the layer, so only the mean of many is a prediction. A state's shares are as the DFT code divides it among the atoms, and another division would give other shares.", "zero_of_the_shifts": "The blank only adds HfO₂ to HfO₂, which should shift nothing, yet its vacuum step lies 0.26 ± 0.05 V from that of the stack with no layer, for an unknown cause. So the zero of these shifts is unsure by about that much, and those from the blank were mostly more negative than the measured ones. This layer's mean shift is negative from the blank and positive from the stack with no layer, so the calculation doesn't show which way it moves a threshold.", "threshold_shift_of_all_cells_V": {"mean": -0.155, "standard_error": 0.073, "cells": 118, "mean_from_the_stack_with_no_layer": 0.145}, "r2SCAN": {"vacuum_step_hafnia_less_silica_eV": -1.547, "slab_gap_eV": 1.847, "highest_filled_state_shares": {"Si": 0.01, "O": 0.94, "Hf": 0.02, "Ta": 0.02, "Sn": 0.01}, "lowest_empty_state_shares": {"Si": 0.0, "O": 0.5, "Hf": 0.03, "Ta": 0.05, "Sn": 0.41}, "threshold_shift_V": 0.155, "largest_force_left_eV_per_angstrom": 0.859, "dopants": {"Sn": {"effective_coordination_number": 4.09, "oxygen_bond_angstrom": 1.986, "share_of_its_oxygens_on_Si": 0.12, "share_of_its_oxygens_on_Hf": 0.38}, "Ta": {"effective_coordination_number": 5.18, "oxygen_bond_angstrom": 1.945, "share_of_its_oxygens_on_Si": 0.3, "share_of_its_oxygens_on_Hf": 0.48}}, "Si_O_Si_bridges": 42, "oxygens_on_one_Si": 12, "O_O_bonds": 0}, "structure_from_the_learned_potentials": {"cell_angstrom": [10.5, 10.5, 29.0], "elements": "Si O O O O O O O O O Si Si O Si O O O O O Si O O Si Si Si O O Si O O O O O Si Si Si Si O O O Si O Si O O Si O Si O O O O O O O Si Si O O Si O Si Si O O Si O O O O O Si Hf Hf O Hf Hf O O O Hf O Hf O O O O O O O O O O O Hf Hf O O O O O O O O O O O Hf O O O Hf O Hf Hf O Hf O O Hf O Hf Hf O O Hf O O Hf O O Hf Hf O Hf O O O Hf O Hf O O Hf O O O O O O O Ta O Sn Sn Ta Ta O Ta Ta O O O Ta O O O O O O O", "tags": "010010000000111110100001100110100011110101010110101010110010011000011110111212122212222222211122112221121221121212111212122211122111212111121221111111111111111111111111111", "positions_angstrom": [[1.001, 0.464, 6.124], [0.635, 9.054, 9.886], [0.733, 9.462, 5.498], [10.414, 1.648, 5.783], [1.09, 1.905, 14.792], [9.079, 9.995, 8.461], [3.467, 5.588, 7.336], [7.79, 6.24, 5.136], [2.524, 7.428, 5.511], [0.857, 7.606, 7.449], [3.625, 1.691, 6.588], [9.263, 5.832, 5.719], [3.868, 1.182, 13.397], [4.73, 2.407, 12.862], [6.189, 1.803, 12.313], [2.039, 4.476, 14.04], [7.201, 6.482, 11.423], [1.061, 4.887, 7.686], [0.391, 2.851, 12.291], [0.24, 6.236, 8.079], [2.949, 3.075, 7.074], [9.174, 3.035, 7.816], [0.988, 7.881, 5.847], [7.035, 5.035, 10.843], [4.337, 3.493, 10.26], [4.939, 6.402, 5.188], [7.831, 2.153, 5.758], [10.393, 1.338, 11.799], [1.236, 7.197, 11.931], [4.55, 7.909, 7.268], [4.87, 2.064, 9.711], [6.599, 3.22, 7.816], [0.977, 0.293, 7.73], [2.572, 4.368, 7.949], [2.842, 5.669, 14.895], [0.071, 10.348, 9.063], [2.686, 7.618, 12.527], [7.506, 9.172, 10.353], [10.41, 6.859, 5.126], [3.839, 3.157, 11.74], [3.802, 6.824, 6.303], [7.725, 2.292, 9.985], [9.294, 2.764, 6.192], [7.973, 4.822, 9.508], [5.089, 1.95, 5.92], [4.845, 8.399, 10.667], [3.053, 4.086, 9.456], [7.906, 3.385, 8.793], [8.778, 1.461, 12.156], [3.947, 0.714, 7.821], [4.104, 5.16, 15.8], [9.305, 6.053, 7.343], [0.039, 1.06, 10.176], [6.349, 5.993, 7.298], [3.286, 6.59, 13.637], [7.562, 2.359, 11.603], [7.565, 9.588, 8.792], [6.233, 4.165, 5.361], [0.138, 3.803, 16.133], [6.339, 5.727, 5.691], [6.504, 0.295, 8.566], [4.979, 0.589, 9.053], [0.236, 7.723, 10.77], [2.498, 0.951, 5.676], [7.126, 8.416, 7.773], [6.422, 2.822, 6.229], [9.533, 4.225, 5.466], [0.112, 6.505, 9.663], [5.508, 7.387, 9.558], [5.538, 4.575, 10.347], [4.523, 9.863, 10.006], [5.906, 7.376, 8.003], [1.739, 2.895, 19.681], [8.843, 3.05, 19.655], [3.421, 1.746, 19.57], [8.88, 6.937, 23.445], [5.386, 7.916, 19.756], [1.876, 8.192, 21.861], [10.063, 6.858, 18.847], [1.879, 0.217, 22.055], [3.629, 9.604, 22.344], [5.378, 8.192, 21.863], [2.293, 0.253, 14.052], [0.132, 5.788, 23.868], [3.629, 2.981, 23.816], [8.879, 5.465, 22.059], [0.129, 8.227, 23.817], [5.377, 2.941, 21.859], [7.125, 2.98, 23.815], [7.128, 8.23, 23.82], [3.63, 0.54, 23.869], [3.661, 6.811, 20.171], [3.659, 4.149, 20.194], [8.82, 4.487, 18.218], [3.629, 4.352, 22.344], [0.129, 9.602, 22.347], [1.367, 1.757, 17.872], [7.708, 9.752, 13.376], [0.13, 2.979, 23.814], [7.128, 0.54, 23.874], [1.879, 2.942, 21.859], [2.049, 6.871, 18.312], [0.128, 1.476, 20.023], [3.63, 5.79, 23.872], [1.848, 4.325, 18.253], [8.878, 8.192, 21.863], [5.381, 0.216, 22.055], [0.47, 5.687, 17.403], [5.31, 1.157, 18.135], [5.378, 5.466, 22.056], [7.229, 6.832, 19.644], [7.128, 9.602, 22.349], [5.545, 9.072, 18.124], [1.88, 6.937, 23.443], [5.344, 2.63, 19.638], [8.932, 9.663, 18.538], [6.976, 0.015, 18.411], [8.878, 0.216, 22.06], [7.018, 9.358, 20.21], [5.38, 1.687, 23.443], [9.192, 1.776, 17.975], [8.879, 1.688, 23.444], [5.378, 6.937, 23.445], [7.127, 5.791, 23.869], [5.403, 3.95, 18.039], [3.321, 0.868, 17.556], [7.194, 1.636, 19.707], [0.13, 0.54, 23.87], [1.88, 1.689, 23.442], [1.926, 9.852, 18.485], [0.072, 4.058, 20.283], [2.124, 8.248, 19.759], [7.127, 4.353, 22.344], [3.761, 9.312, 20.258], [0.13, 4.353, 22.344], [5.176, 6.528, 18.166], [7.047, 4.124, 20.147], [7.348, 6.88, 16.747], [8.86, 8.033, 19.751], [1.882, 5.467, 22.053], [3.529, 5.486, 18.635], [3.625, 8.231, 23.814], [8.878, 2.941, 21.861], [7.005, 5.374, 18.143], [4.977, 3.569, 13.952], [6.18, 1.866, 15.454], [0.694, 0.3, 12.688], [1.764, 6.22, 15.921], [9.7, 6.442, 16.018], [7.209, 9.956, 16.386], [8.951, 1.818, 15.021], [0.159, 0.129, 18.648], [7.555, 3.946, 11.952], [7.457, 0.553, 14.77], [5.791, 8.191, 16.182], [7.585, 8.258, 12.156], [10.282, 1.885, 16.354], [5.684, 8.568, 12.027], [8.223, 5.87, 15.13], [5.222, 3.464, 15.84], [9.41, 8.014, 11.629], [0.214, 9.208, 20.221], [6.971, 4.546, 15.977], [0.428, 3.621, 14.034], [3.51, 7.642, 11.128], [2.672, 9.019, 13.276], [3.734, 2.535, 16.496], [7.659, 7.123, 13.907], [2.959, 10.397, 15.896], [0.043, 0.026, 16.663], [9.366, 4.698, 14.015]]}, "structure_after_r2SCAN": {"cell_angstrom": [10.5, 10.5, 29.0], "elements": "Si O O O O O O O O O Si Si O Si O O O O O Si O O Si Si Si O O Si O O O O O Si Si Si Si O O O Si O Si O O Si O Si O O O O O O O Si Si O O Si O Si Si O O Si O O O O O Si Hf Hf O Hf Hf O O O Hf O Hf O O O O O O O O O O O Hf Hf O O O O O O O O O O O Hf O O O Hf O Hf Hf O Hf O O Hf O Hf Hf O O Hf O O Hf O O Hf Hf O Hf O O O Hf O Hf O O Hf O O O O O O O Ta O Sn Sn Ta Ta O Ta Ta O O O Ta O O O O O O O", "tags": "010010000000111110100001100110100011110101010110101010110010011000011110111212122212222222211122112221121221121212111212122211122111212111121221111111111111111111111111111", "positions_angstrom": [[1.001, 0.464, 6.124], [0.613, 9.0, 9.892], [0.733, 9.462, 5.498], [10.414, 1.648, 5.783], [1.342, 1.9, 14.604], [9.079, 9.995, 8.461], [3.467, 5.588, 7.336], [7.79, 6.24, 5.136], [2.524, 7.428, 5.511], [0.857, 7.606, 7.449], [3.625, 1.691, 6.588], [9.263, 5.832, 5.719], [3.905, 1.062, 13.362], [4.727, 2.292, 12.811], [6.23, 1.655, 12.303], [2.275, 4.361, 13.764], [7.18, 6.362, 11.655], [1.061, 4.887, 7.686], [0.401, 2.739, 12.187], [0.24, 6.236, 8.079], [2.949, 3.075, 7.074], [9.174, 3.035, 7.816], [0.988, 7.881, 5.847], [7.001, 4.976, 10.919], [4.32, 3.461, 10.254], [4.939, 6.402, 5.188], [7.831, 2.153, 5.758], [10.409, 1.217, 11.794], [1.231, 7.109, 11.917], [4.55, 7.909, 7.268], [4.932, 2.073, 9.688], [6.599, 3.22, 7.816], [0.977, 0.293, 7.73], [2.572, 4.368, 7.949], [3.024, 5.568, 14.651], [0.082, 10.3, 9.044], [2.724, 7.52, 12.398], [7.515, 9.179, 10.356], [10.41, 6.859, 5.126], [3.806, 3.003, 11.697], [3.802, 6.824, 6.303], [7.781, 2.236, 9.953], [9.294, 2.764, 6.192], [7.925, 4.799, 9.574], [5.089, 1.95, 5.92], [4.792, 8.382, 10.597], [3.052, 4.077, 9.46], [7.906, 3.385, 8.793], [8.742, 1.356, 12.182], [3.947, 0.714, 7.821], [4.212, 5.08, 15.686], [9.305, 6.053, 7.343], [0.02, 0.984, 10.183], [6.349, 5.993, 7.298], [3.494, 6.498, 13.411], [7.557, 2.282, 11.539], [7.565, 9.588, 8.792], [6.233, 4.165, 5.361], [0.354, 3.769, 15.878], [6.339, 5.727, 5.691], [6.504, 0.295, 8.566], [4.982, 0.595, 9.034], [0.225, 7.661, 10.766], [2.498, 0.951, 5.676], [7.126, 8.416, 7.773], [6.422, 2.822, 6.229], [9.533, 4.225, 5.466], [0.085, 6.458, 9.665], [5.571, 7.368, 9.572], [5.494, 4.563, 10.45], [4.518, 9.86, 9.977], [5.906, 7.376, 8.003], [2.002, 2.821, 19.372], [9.136, 2.917, 19.367], [3.647, 1.606, 19.31], [9.141, 6.842, 23.1], [5.645, 7.86, 19.385], [2.137, 8.096, 21.516], [10.451, 6.735, 18.686], [2.14, 0.121, 21.71], [3.89, 9.508, 22.0], [5.64, 8.096, 21.518], [2.351, 0.086, 14.017], [0.393, 5.692, 23.524], [3.89, 2.885, 23.471], [9.14, 5.369, 21.714], [0.39, 8.132, 23.472], [5.638, 2.845, 21.514], [7.386, 2.884, 23.47], [7.389, 8.134, 23.475], [3.891, 0.445, 23.524], [3.931, 6.716, 19.818], [3.92, 4.03, 19.841], [9.098, 4.351, 17.936], [3.89, 4.257, 21.999], [0.39, 9.506, 22.002], [1.57, 1.663, 17.59], [7.709, 9.623, 13.316], [0.39, 2.883, 23.469], [7.389, 0.444, 23.529], [2.14, 2.846, 21.514], [2.379, 6.792, 17.905], [0.322, 1.366, 19.682], [3.891, 5.694, 23.527], [2.13, 4.239, 17.922], [9.139, 8.096, 21.518], [5.642, 0.12, 21.71], [0.761, 5.606, 17.158], [5.592, 0.986, 17.92], [5.639, 5.371, 21.711], [7.473, 6.732, 19.494], [7.389, 9.507, 22.004], [6.036, 8.949, 17.574], [2.141, 6.841, 23.098], [5.537, 2.505, 19.397], [9.209, 9.451, 18.131], [7.405, 0.101, 18.164], [9.139, 0.12, 21.715], [7.264, 9.324, 19.815], [5.64, 1.592, 23.098], [9.294, 1.534, 17.675], [9.14, 1.592, 23.099], [5.639, 6.842, 23.1], [7.388, 5.695, 23.524], [5.632, 3.824, 17.783], [3.601, 0.661, 17.382], [7.447, 1.579, 19.507], [0.39, 0.444, 23.525], [2.141, 1.593, 23.098], [2.143, 9.736, 18.168], [0.347, 3.952, 19.929], [2.375, 8.101, 19.417], [7.388, 4.257, 21.999], [4.043, 9.211, 19.803], [0.391, 4.257, 21.999], [5.516, 6.412, 17.891], [7.304, 4.037, 19.821], [7.885, 6.825, 16.821], [9.127, 7.894, 19.439], [2.143, 5.371, 21.708], [3.831, 5.396, 18.276], [3.886, 8.135, 23.47], [9.139, 2.846, 21.516], [7.265, 5.226, 18.059], [5.066, 3.503, 13.822], [6.454, 1.893, 15.277], [0.631, 0.166, 12.721], [1.869, 6.15, 15.554], [9.923, 6.31, 15.78], [7.716, 10.137, 15.962], [9.23, 1.974, 14.762], [0.392, -0.01, 18.341], [7.532, 3.833, 11.973], [7.732, 0.816, 14.272], [7.018, 8.326, 15.933], [7.533, 8.244, 12.024], [10.552, 1.816, 16.13], [5.628, 8.534, 11.966], [8.454, 5.705, 14.955], [5.364, 3.379, 15.71], [9.382, 7.921, 11.629], [0.448, 9.124, 19.882], [7.184, 4.562, 15.82], [0.615, 3.607, 13.863], [3.443, 7.605, 10.951], [2.731, 8.915, 13.145], [3.946, 2.375, 16.307], [7.439, 7.22, 14.227], [3.25, 10.202, 15.735], [0.325, -0.044, 16.279], [9.511, 4.72, 13.721]]}, "run_times": ["melt and quench of 2 cells with the learned potential PET-MAD, 64 runs (171 atoms): 2,475 to 5,397 s each on 4 vCPUs (AMD EPYC, Intel Xeon).", "r²SCAN relaxation, 128 runs (171 atoms): 139 to 2,448 s each on 16 vCPUs (AMD EPYC, Intel Xeon).", "HSE06 single point, 4 runs (171 atoms): 484 to 1,053 s each on 16 vCPUs (AMD EPYC, Intel Xeon)."]}